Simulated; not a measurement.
{"formula": "CoSiF6·6H2O", "space_group": "P-1", "property": "band gap", "method": {"name": "HSE06, without phonons or spin–orbit coupling", "program": "dft", "known_error": "In our tests on 44 magnetic insulators of 3d metals, HSE06 missed the measured gap, mostly an edge of absorption, by 0.7 eV on average, and was usually too wide."}, "notes": ["The least direct gap is taken within one spin.", "Excitations within a partly filled d shell can absorb light far below this gap.", "Coordinates of k are in the reciprocal axes of the conventional cell.", "The remaining notes are on the crystal's structure and ground state.", "r²SCAN+U+rVV10 can choose the wrong magnetic order, or give one to a crystal that really has none.", "With a U, an order of the d orbitals can distort a crystal far more than it really does."], "caution": "The crystal's structure or ground state is in some doubt; see the notes after the results.", "structure": {"cell": {"a": 6.084, "b": 6.104, "c": 6.195, "alpha": 96.16, "beta": 96.8, "gamma": 95.95}, "sites": [["Co", "1a", 0, 0, 0], ["H", "2i", 0.0637, 0.42, 0.1862], ["H", "2i", 0.1702, 0.6834, 0.7629], ["H", "2i", 0.1899, 0.0645, 0.4162], ["H", "2i", 0.2263, 0.8237, 0.3183], ["H", "2i", 0.3157, 0.2312, 0.8227], ["H", "2i", 0.4193, 0.202, 0.0626], ["Si", "1h", 0.5, 0.5, 0.5], ["O", "2i", 0.0653, 0.687, 0.8695], ["O", "2i", 0.1259, 0.9373, 0.3117], ["O", "2i", 0.3115, 0.1362, 0.9387], ["F", "2i", 0.2772, 0.342, 0.5654], ["F", "2i", 0.3406, 0.5677, 0.279], ["F", "2i", 0.4317, 0.7225, 0.6548]], "relaxed_in": "r²SCAN+U+rVV10 (U = 2.3 eV on Co)", "starting_structure": "a calculated one from the Materials Project"}, "values": {"band_gap_eV": 5.11, "gap_type": "indirect, but nearly direct", "valence_top_at": "zone-boundary point k = (0.5, 0.5, −0.5)", "conduction_bottom_at": "zone-boundary point k = (0.5, −0.5, 0)", "least_direct_gap_eV": 5.12, "least_direct_gap_at": "zone-boundary point k = (0.5, 0.5, −0.5)", "sizes_of_the_largest_moments_within_atomic_spheres_μB": {"Co": 2.66}}, "ground_state": {"method": "r²SCAN+U+rVV10", "program": "dft", "energy_above_hull_meV_per_atom": 0, "band_gap_eV": 4.0, "magnetic_order": "ferromagnetic", "kind_of_order_is_decided_in_this_method": false}, "notes_on_the_results": {"notes": ["Both edges belong to the minority spin.", "The remaining notes are on the crystal's structure and ground state.", "The crystal's relaxation moved far from the starting structure.", "The crystal's relaxation began in space group R-3 with 26 atoms in the primitive cell, and didn't keep that symmetry.", "The magnetic order is undecided, since the lowest states are too close to rank with confidence."]}, "run_times": {"this_property": ["HSE06 single point with band energies (26 atoms, 3×3×3 k-mesh, bands at 7 k-points, spin-polarised): 36 s on 16 vCPUs (AMD EPYC)."]}}